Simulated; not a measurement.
{"title": "NH₃ breaking the Si–Si back bond of (*Si)₂(*SiH)SiH, on Si(100)-(2×1), with one H on each dimer atom", "sort": "cleavage of a back bond", "process": "chemical etching, by neutral molecules or atoms in a vacuum, with no ions, light or solvent", "equation": "(*Si)₂(*SiH)SiH + NH₃(g) → (*Si)(*SiH)SiH(NH₂) + *SiH", "notation": "A star marks an atom that is bound to the rest of the solid, a dot a dangling bond, and (g) one molecule or atom in the gas.", "surface": "Si(100)-(2×1), with one H on each dimer atom.", "molecules": ["NH₃, ammonia"], "series": [{"series": "A molecule breaks one of a surface atom's bonds (the proton's relay: none; the surface: Si(100)-(2×1), with one H on each dimer atom; the site: 1; the bond: to *Si (a back bond); the atom's end groups: H; the atom's bonds to the solid: 3)", "what_changes": "the etchant", "here": "NH₃"}, {"series": "A molecule breaks one of a surface atom's bonds (the etchant: NH₃; the proton's relay: none; the surface: Si(100)-(2×1), with one H on each dimer atom; the site: 1; the atom's end groups: H; the atom's bonds to the solid: 3; the kind of bond: one to the solid)", "what_changes": "the bond", "here": "to *Si (a back bond)"}, {"series": "A molecule breaks one of a surface atom's bonds (the etchant: NH₃; the proton's relay: none; the atom's end groups: H; the atom's bonds to the solid: 3; the kind of bond: one to the solid)", "what_changes": "the surface and its site, and where an atom has unlike bonds the one that breaks", "here": "Si(100)-(2×1), with one H on each dimer atom; site 1; (*Si)₂(*SiH)SiH; bond to *Si (a back bond)"}], "method": {"slab": "The slab was cut from the bulk crystal, with 7 atomic layers and an H-capped back. The lowest 2 layers and their H are held. For this record DFT relaxed all but the 32 held atoms of the slab's 80 (Si₅₆H₂₄), in a periodic cell of 10.87 by 10.87 Å at 90° (1.18 nm²) that is 25 Å high.", "dft": "Plane-wave PAW DFT, with a cutoff of 510 eV (around which the plane waves fade out), a 2×2 mesh of k-points shifted from Γ by 0.5 and 0.5 of a step, Gaussian smearing of 0.01 eV and a dipole correction. Each gas is one molecule in a box, at the same cutoff. Structures were converged on r²SCAN+rVV10's own forces, to 0.03 eV/Å unless a doubt says otherwise, by our optimiser, in which a learned potential only chooses the next point. Each energy is then a single point with a search for lower electronic states, magnetic ones included. The values in HSE06-D3(BJ), rev-vdW-DF2, RPBE and ωB97M-V are such single points on r²SCAN+rVV10's structures, and not those methods' own minima or saddles. RPBE has no dispersion term, so can put a state that dispersion binds, as it does a large adsorbed molecule, far too high.", "search": "Paths were searched with the potential PET-MAD (PET-MAD-S 1.6, learned from r²SCAN without spin), with D3(BJ) added. From 2 choices of reacting atoms it relaxed 101 poses with the bonds half made, tried to climb from 7 of them to saddles, and drove the bonds from 10 other starts, and found 17 paths, repeats included. 2 of the lowest paths were then tried in DFT. The record gives one that runs downhill from the gas if there is one, and otherwise the lowest, preferring those without side reactions. Each saddle has a negative curvature in DFT, and was followed down on both sides. A lower path, or another reaction altogether, may exist. Any barrier between the gas and the path's start wasn't searched for in DFT. Beside those counts, a second search from 33 new starts, with another learned potential, offered DFT one further path. The lowest product was also sought by a second search, from new starts.", "clusters": "A value “on a cluster” is the slab's in ωB97M-V, plus the named method's less ωB97M-V's on H19NSi9, which is cut from each structure around the reacting atoms, with H on its 12 cut bonds. A gas is its own cluster. Those runs are the DFT code's, all-electron and scalar-relativistic, with the functionals in x2c-TZVPPall with added diffuse functions, and with no counterpoise correction. CCSD(T) is on restricted Hartree–Fock orbitals, with a frozen core and frozen natural orbitals, in x2c-TZVPPall, and MP2 adds the step to x2c-QZVPPall with diffuse functions, without extrapolating. Whatever the cluster leaves out, such as most of a molecule's binding by dispersion, stays the hybrid's. As a test of the cut, the change from r²SCAN+rVV10 to ωB97M-V in the barrier differs by 0.02 eV between cluster and slab, or 1% of that value.", "zero_point_terms": "They are harmonic, from the vibrations of 14 atoms at and around the reacting bonds, with all the others held.", "warnings": "The optimiser's points go through the program's interface for dynamics, which can warn of a trajectory's energy whenever the search jumps to an unrelated structure. A real change of electronic state at a given structure shows against its single point, and is then listed as a doubt."}, "known_errors": ["Where 17 saddles from the same search were set against experiments, mostly for small molecules on silicon and metals, r²SCAN+rVV10's energy from the gas was off by 0.38 eV on average (70% of their mean size), and too low in 16. Against seven measured activation energies of eliminations from silanes, halodisilanes and germanes in the gas, r²SCAN+rVV10 with zero-point terms was off by 0.18 eV on average (8%), and missed our mark on the changes between like reactions (0.28 eV off, or about 100% of their mean size). On those molecules ωB97M-V (7%) and CCSD(T) (5%) met our marks. The highest step of one atom's removal didn't predict the measured activation energies of eight whole etches of Si and SiO₂, and missed our mark. Three of those, all by halogens or their atoms, had a stage for which no path to a stable product was found, and the other five were off by 0.8 eV on average (about 80%).", "In a random 44 steps with a whole barrier, a harder search from another seed moved that by a mean 0.04 eV (3%), and lowered no highest saddle by over 0.05 eV, but in two it found only a barrier 0.3 or 0.5 eV (5 or 48%) higher. Of eight with a partial or stray path, it lowered one by 1.05 eV (75% of those barriers' mean). Of 11 with no barrier, it gave a saddle in one. ", "Energies are electronic ones, extrapolated to no smearing, with no zero-point, thermal or entropy terms and no spin–orbit coupling. They hold for this slab and coverage, and the slab's size wasn't varied for this case."], "doubts": ["This is the flat monohydride, whereas a wafer that was last cleaned in HF is rougher and richer in H.", "Some of these results are doubtful; see the notes after them."], "reacting_bonds": {"mechanism_searched": "The reacting Si atom gains NH₂, and the Si atom from which it parts gains H.", "site_and_mechanism": "directly", "bonds_to_form": ["Si49–N81", "Si48–H82"], "bonds_to_break": ["N81–H82", "Si49–Si48"]}, "outcome": "One saddle was found on the path.", "values": [{"quantity": "barrier", "definition": "The energy of the saddle less that of the adsorbed complex. The path itself starts 0.44 eV above the latter, and no barrier between those two was calculated.", "eV": {"r²SCAN+rVV10": 1.47, "CCSD(T) on a cluster": 1.7, "HSE06-D3(BJ)": 1.51, "rev-vdW-DF2": 1.41, "RPBE": 1.49, "ωB97M-V": 1.65}, "agreement": "The slab's 4 methods with dispersion span 0.24 eV, or 16% of r²SCAN+rVV10's value.", "zero_point_term_to_add_eV": {"r²SCAN+rVV10": -0.11}}, {"quantity": "saddle's energy from the gas", "definition": "The energy of the saddle less that of the reactants apart. It's negative where the saddle lies below the gas's level.", "eV": {"r²SCAN+rVV10": 1.22, "CCSD(T) on a cluster": 1.42, "HSE06-D3(BJ)": 1.24, "rev-vdW-DF2": 1.18, "RPBE": 1.65, "ωB97M-V": 1.34}, "agreement": "The slab's 4 methods with dispersion agree on the sign, and span 0.16 eV, or 13% of r²SCAN+rVV10's value. RPBE, without dispersion, has the same sign as r²SCAN+rVV10.", "zero_point_term_to_add_eV": {"r²SCAN+rVV10": -0.05}}, {"quantity": "reverse barrier", "definition": "The energy of the saddle less that of the path's end.", "eV": {"r²SCAN+rVV10": 0.93, "CCSD(T) on a cluster": 1.1, "HSE06-D3(BJ)": 0.88, "rev-vdW-DF2": 0.87, "RPBE": 0.88, "ωB97M-V": 1.12}, "agreement": "The slab's 4 methods with dispersion span 0.25 eV, or 27% of r²SCAN+rVV10's value.", "zero_point_term_to_add_eV": {"r²SCAN+rVV10": -0.02}}, {"quantity": "largest rise", "definition": "Each method's own largest rise from one state to a later one, between the reactants and the products, among the states that it calculated. In r²SCAN+rVV10 it's from the adsorbed complex to the saddle.", "eV": {"r²SCAN+rVV10": 1.47, "CCSD(T) on a cluster": 1.7, "HSE06-D3(BJ)": 1.51, "rev-vdW-DF2": 1.41, "RPBE": 1.65, "ωB97M-V": 1.65}, "agreement": "The slab's 4 methods with dispersion span 0.24 eV, or 16% of r²SCAN+rVV10's value.", "zero_point_term_to_add_eV": {"r²SCAN+rVV10": -0.11}}, {"quantity": "adsorption energy", "definition": "The energy of the adsorbed complex less that of the reactants apart. It's negative where the gas binds, before it reacts. Only places near the reacting sites were searched.", "eV": {"r²SCAN+rVV10": -0.25, "CCSD(T) on a cluster": -0.28, "HSE06-D3(BJ)": -0.27, "rev-vdW-DF2": -0.23, "RPBE": 0.16, "ωB97M-V": -0.31}, "agreement": "The slab's 4 methods with dispersion agree on the sign, and span 0.08 eV, or 32% of r²SCAN+rVV10's value. RPBE, without dispersion, has the opposite sign to r²SCAN+rVV10.", "zero_point_term_to_add_eV": {"r²SCAN+rVV10": 0.06}}, {"quantity": "reaction energy", "definition": "The energy of the path's end less that of the reactants apart. It's negative where the step releases energy. The product is the minimum in which this path ends, and may not be the lowest.", "eV": {"r²SCAN+rVV10": 0.29, "CCSD(T) on a cluster": 0.32, "HSE06-D3(BJ)": 0.36, "rev-vdW-DF2": 0.31, "RPBE": 0.78, "ωB97M-V": 0.22}, "agreement": "The slab's 4 methods with dispersion agree on the sign, and span 0.14 eV, or 48% of r²SCAN+rVV10's value. RPBE, without dispersion, has the same sign as r²SCAN+rVV10.", "zero_point_term_to_add_eV": {"r²SCAN+rVV10": -0.03}}], "rate_constants": {"about": "log₁₀ of rates in s⁻¹ over one saddle at one site, by harmonic transition-state theory. Each takes its method's energies, and r²SCAN+rVV10's quantum vibrations of the atoms that the zero-point terms cover, with those under 50 cm⁻¹ raised to that. The spread is that of the methods with dispersion. It isn't the whole error, since tunnelling, other paths, anharmonic motion and the other atoms' entropy are left out. None is given where a barrier is too low for the theory, or from a molecule that the method binds by under 3kT. They haven't been checked against measurements, and aren't rates of growth or etching.", "tables": [{"of": "From the gas over the saddle. It's for a free site and an ideal gas at 1 Torr, and holds while adsorbed molecules mostly desorb again. None is given where they would mostly fill the site.", "rates": [{"celsius": 25, "log10_per_second": {"r²SCAN+rVV10": -17.2, "CCSD(T) on a cluster": -20.7, "HSE06-D3(BJ)": -17.7, "rev-vdW-DF2": -16.6, "RPBE": -24.6, "ωB97M-V": -19.4}, "spread_in_decades": 4.1}, {"celsius": 250, "log10_per_second": {"r²SCAN+rVV10": -8.9, "CCSD(T) on a cluster": -10.9, "HSE06-D3(BJ)": -9.1, "rev-vdW-DF2": -8.5, "RPBE": -13.1, "ωB97M-V": -10.1}, "spread_in_decades": 2.4}, {"celsius": 600, "log10_per_second": {"r²SCAN+rVV10": -4.2, "CCSD(T) on a cluster": -5.4, "HSE06-D3(BJ)": -4.4, "rev-vdW-DF2": -4.0, "RPBE": -6.8, "ωB97M-V": -5.0}, "spread_in_decades": 1.4}]}, {"of": "From the adsorbed complex over the saddle. The molecule can desorb instead, so this doesn't rank gases by how readily they react.", "rates": [{"celsius": 25, "log10_per_second": {"r²SCAN+rVV10": -11.3, "CCSD(T) on a cluster": -15.3, "HSE06-D3(BJ)": -12.0, "rev-vdW-DF2": -10.4, "RPBE": null, "ωB97M-V": -14.4}, "spread_in_decades": 4.9}, {"celsius": 250, "log10_per_second": {"r²SCAN+rVV10": -1.6, "CCSD(T) on a cluster": -3.9, "HSE06-D3(BJ)": -2.0, "rev-vdW-DF2": -1.1, "RPBE": null, "ωB97M-V": -3.4}, "spread_in_decades": 2.8}, {"celsius": 600, "log10_per_second": {"r²SCAN+rVV10": null, "CCSD(T) on a cluster": null, "HSE06-D3(BJ)": null, "rev-vdW-DF2": null, "RPBE": null, "ωB97M-V": 2.5}}]}, {"of": "Backwards from the path's end over the saddle.", "rates": [{"celsius": 25, "log10_per_second": {"r²SCAN+rVV10": -3.0, "CCSD(T) on a cluster": -6.0, "HSE06-D3(BJ)": -2.2, "rev-vdW-DF2": -2.0, "RPBE": -2.1, "ωB97M-V": -6.3}, "spread_in_decades": 4.3}, {"celsius": 250, "log10_per_second": {"r²SCAN+rVV10": 3.5, "CCSD(T) on a cluster": 1.8, "HSE06-D3(BJ)": 4.0, "rev-vdW-DF2": 4.1, "RPBE": 4.0, "ωB97M-V": 1.6}, "spread_in_decades": 2.5}, {"celsius": 600, "log10_per_second": {"r²SCAN+rVV10": 7.0, "CCSD(T) on a cluster": 5.9, "HSE06-D3(BJ)": 7.2, "rev-vdW-DF2": 7.3, "RPBE": 7.3, "ωB97M-V": 5.8}, "spread_in_decades": 1.5}]}]}, "notes": ["A separate search over sites and conformers found no product of this equation alone that lies more than 0.05 eV below this path's.", "HSE06-D3(BJ)'s values are less sure, since the program warned of the saddle (dispersion reference change)."], "states": {"about": "All of these are r²SCAN+rVV10's, unless a key names another method. An atom's number is its place in the cell, and a bonded neighbour is any atom within about 1.3 times the sum of the covalent radii, which at a saddle can be a mere contact. Energies count from the surface before the step, with any arriving gas far away. An imaginary wavenumber is from DFT's curvature along a direction that the optimiser's model gave, so its size is a lower limit. Stiff vibrations are the harmonic ones above 1300 cm⁻¹, of the atoms around the reacting bonds alone. Bader's charges are left out where their basins were doubtful, and on a slab with covalent bonds between like atoms, where their signs can mislead. Löwdin's are on another scale, and are too positive by the electrons that their orbitals miss, as their mean shows. A slab's gap and edges are those of the whole thin slab at its k-points, surface states and underside included, so they aren't the material's own. Those points omit Γ, so they can overstate even the slab's gap, and serve only to compare states. Where a molecule has no bound empty level, its LUMO is a state of its box. The dipole is the whole cell's, and is positive where its positive end is on top.", "in_order": [{"state": "the surface before the step", "is": "a minimum", "lengths_Å": {"Si49–Si48": 2.36}, "stiff_vibrations_per_cm": [2154, 2157, 2162], "bonded_neighbours_Å": {"Si48": "Si36 2.35, Si49 2.36, Si56 2.36, Si33 2.38", "Si49": "H73 1.49, Si41 2.36, Si48 2.36, Si52 2.41"}, "loewdin_charges_e": {"Si48": 0.02, "Si49": 0.15, "mean of all atoms": 0.04}, "gap_eV": {"r²SCAN+rVV10": 1.69, "HSE06-D3(BJ)": 2.12}, "band_edges_from_the_vacuum_eV": {"r²SCAN+rVV10": {"highest_filled": -5.24, "lowest_empty": -3.56}, "HSE06-D3(BJ)": {"highest_filled": -5.49, "lowest_empty": -3.37}}, "dipole_e_Å": 0.04}, {"state": "the arriving gas", "is": "a molecule of NH₃", "lengths_Å": {"N81–H82": 1.01}, "stiff_vibrations_per_cm": [1669, 1671, 3472, 3592, 3593], "bonded_neighbours_Å": {"N81": "H83 1.01, H82 1.01, H84 1.01", "H82": "N81 1.01"}, "loewdin_charges_e": {"N81": -0.82, "H82": 0.33, "mean of all atoms": 0.04}, "homo_lumo_gap_eV": {"r²SCAN+rVV10": 6.23, "HSE06-D3(BJ)": 6.76}}, {"state": "the adsorbed complex", "is": "a minimum off the path, the lowest that was found with the gas whole, which may lie at another site", "energy_eV": -0.25, "lengths_Å": {"N81–H82": 1.01, "N81–Si48": 3.35, "H84–H78": 2.18}, "stiff_vibrations_per_cm": [1641, 1657, 2146, 2153, 2156, 3459, 3577, 3586], "bonded_neighbours_Å": {"Si48": "Si56 2.35, Si49 2.35, Si36 2.36, Si33 2.38", "H78": "Si54 1.50", "N81": "H82 1.01, H83 1.01, H84 1.01", "H82": "N81 1.01", "H84": "N81 1.01"}, "loewdin_charges_e": {"Si48": 0.05, "H78": -0.07, "N81": -0.79, "H82": 0.32, "H84": 0.32, "mean of all atoms": 0.04}, "gap_eV": {"r²SCAN+rVV10": 1.68, "HSE06-D3(BJ)": 2.11}, "dipole_e_Å": 0.23}, {"state": "the path's start", "is": "a minimum", "energy_eV": 0.19, "lengths_Å": {"Si49–N81": 2.44, "Si48–H82": 3.2, "N81–H82": 1.02, "Si49–Si48": 2.37}}, {"state": "the saddle", "is": "a saddle", "energy_eV": 1.22, "lengths_Å": {"Si49–N81": 1.82, "Si48–H82": 1.83, "N81–H82": 1.26, "Si49–Si48": 3.46}, "angles_deg": {"H82–N81–Si49": 93, "Si48–Si49–N81": 62, "N81–H82–Si48": 165, "Si49–Si48–H82": 36}, "imaginary_wavenumber_per_cm": 958, "stiff_vibrations_per_cm": [1567, 2106, 2135, 2148, 3452, 3552], "bonded_neighbours_Å": {"Si48": "H82 1.83, Si36 2.34, Si33 2.34, Si56 2.35", "Si49": "H73 1.49, N81 1.82, Si52 2.37, Si41 2.37", "N81": "H83 1.02, H84 1.02, H82 1.26, Si49 1.82", "H82": "N81 1.26, Si48 1.83"}, "loewdin_charges_e": {"Si48": -0.22, "Si49": 0.53, "N81": -0.7, "H82": 0.18, "mean of all atoms": 0.04}, "gap_eV": {"r²SCAN+rVV10": 1.41, "HSE06-D3(BJ)": 1.83}, "dipole_e_Å": 0.45}, {"state": "the path's end", "is": "a minimum", "energy_eV": 0.29, "lengths_Å": {"Si49–N81": 1.71, "Si48–H82": 1.49, "N81–H82": 2.42, "Si49–Si48": 3.6}, "stiff_vibrations_per_cm": [1560, 2113, 2140, 2152, 2165, 3583, 3686], "bonded_neighbours_Å": {"Si48": "H82 1.49, Si36 2.33, Si33 2.34, Si56 2.35", "Si49": "H73 1.50, N81 1.71, Si52 2.40, Si41 2.42", "N81": "H83 1.01, H84 1.01, Si49 1.71", "H82": "Si48 1.49"}, "loewdin_charges_e": {"Si48": 0.13, "Si49": 0.63, "N81": -0.85, "H82": -0.1, "mean of all atoms": 0.04}, "gap_eV": {"r²SCAN+rVV10": 1.76, "HSE06-D3(BJ)": 2.2}, "dipole_e_Å": 0.15}]}, "structures": {"about": "Positions in Å of the reacting groups and the atoms that hold them, with the vacuum along +z. The minima and saddles are r²SCAN+rVV10's. The slab is periodic in its plane, so two bonded atoms may be printed a cell apart.", "the path's start": "Si33 0.02 5.43 12.52; Si36 2.73 2.71 12.24; Si41 4.16 6.68 13.77; Si48 1.48 3.99 13.77; Si49 3.24 4.92 15.06; Si52 4.95 3.20 14.89; Si56 0.51 2.20 14.94; H73 3.30 4.93 16.55; N81 1.56 6.49 15.89; H82 0.81 6.74 15.26; H83 1.12 6.02 16.69; H84 1.96 7.35 16.25", "the saddle": "Si33 -0.04 5.40 12.43; Si36 2.71 2.79 12.28; Si41 4.22 6.71 13.80; Si48 1.39 4.07 13.73; Si49 4.10 5.15 15.59; Si52 5.13 3.10 15.01; Si56 0.47 2.24 14.86; H73 4.95 5.66 16.71; N81 2.46 5.12 16.40; H82 1.87 4.82 15.33; H83 2.30 4.39 17.09; H84 2.16 6.02 16.78", "the path's end": "Si33 -0.07 5.44 12.40; Si36 2.74 2.73 12.22; Si41 4.21 6.70 13.86; Si48 1.30 3.96 13.59; Si49 3.96 5.14 15.71; Si52 5.08 3.14 15.03; Si56 0.49 2.21 14.93; H73 5.00 5.64 16.66; N81 2.59 5.06 16.74; H82 2.18 4.87 14.37; H83 1.66 4.83 16.46; H84 2.64 5.48 17.66"}, "notes_on_the_results": {"doubts": ["The path's start lies 0.44 eV above the adsorbed complex. No path up to it was converged, so a higher saddle may lie there."]}, "run_times": ["search for the step's paths with the learned potential PET-MAD and D3(BJ) (84 atoms): 1,069 s on 16 vCPUs (AMD EPYC).", "starts for a second search with the learned potential PET-MAD and D3(BJ) (84 atoms): 212 s on 8 vCPUs (AMD EPYC).", "searches for saddles and their ends with a learned potential, and not DFT (84 atoms): 42 s on one shared H100.", "single points on a second search's paths with the learned potential PET-MAD and D3(BJ) (84 atoms): 35 s on 4 vCPUs (AMD EPYC).", "r²SCAN+rVV10 relaxation, with the learned potential PET-MAD choosing the steps, 8 runs (80 to 84 atoms): 27 to 56 s each on 16 vCPUs (AMD EPYC).", "r²SCAN+rVV10 single point, with a search for lower electronic states, 11 runs (80 to 84 atoms): 39 to 61 s each on 16 vCPUs (AMD EPYC).", "r²SCAN+rVV10 relaxation of a molecule in the DFT code, with the learned potential PET-MAD choosing the steps (4 atoms): 12 s on 8 vCPUs (AMD EPYC).", "r²SCAN+rVV10 single point of a molecule in the DFT code, with a search for lower electronic states (4 atoms): 12 s on 8 vCPUs (AMD EPYC).", "r²SCAN+rVV10 search for saddles and their ends in the DFT code, with the learned potential PET-MAD choosing the steps (84 atoms): 250 s on 16 vCPUs (AMD EPYC).", "search for the lowest product with the learned potential PET-MAD and D3(BJ) (84 atoms): 160 s on 16 vCPUs (AMD EPYC).", "first guesses at the step's saddles with the learned potential PET-MAD and D3(BJ) (84 atoms): 301 s on 16 vCPUs (AMD EPYC).", "relaxations with a learned potential, and not DFT (84 atoms): 36 s on one shared H100.", "checks of the proposed structures with the learned potential PET-MAD and D3(BJ) (84 atoms): 14 s on 8 vCPUs (AMD EPYC).", "rev-vdW-DF2 single point of a molecule in the DFT code, with a search for lower electronic states (4 atoms): 10 s on 8 vCPUs (AMD EPYC).", "RPBE single point of a molecule in the DFT code, with a search for lower electronic states (4 atoms): 6 s on 8 vCPUs (AMD EPYC).", "HSE06-D3(BJ) single point of a molecule in the DFT code, with a search for lower electronic states (4 atoms): 11 s on 8 vCPUs (AMD EPYC).", "ωB97M-V single point of a molecule in the DFT code, with a search for lower electronic states (4 atoms): 28 s on 8 vCPUs (AMD EPYC).", "rev-vdW-DF2 single point, with a search for lower electronic states (80 atoms): 26 s on 16 vCPUs (AMD EPYC).", "RPBE single point, with a search for lower electronic states (80 atoms): 30 s on 16 vCPUs (AMD EPYC).", "HSE06-D3(BJ) single point, with a search for lower electronic states (80 atoms): 15 s on one H200.", "ωB97M-V single point, with a search for lower electronic states (80 atoms): 29 s on one H200.", "rev-vdW-DF2 single points on 3 structures in the DFT code, with a search for lower electronic states (84 atoms): 90 s on 16 vCPUs (AMD EPYC).", "RPBE single points on 3 structures in the DFT code, with a search for lower electronic states (84 atoms): 64 s on 16 vCPUs (AMD EPYC).", "HSE06-D3(BJ) single points on 3 structures in the DFT code, with a search for lower electronic states (84 atoms): 36 s on one H200.", "ωB97M-V single points on 3 structures in the DFT code, with a search for lower electronic states (84 atoms): 106 s on one H200.", "r²SCAN+rVV10 force constants by finite differences in the DFT code, 4 runs (80 to 84 atoms): 239 to 398 s each on 16 vCPUs (AMD EPYC).", "r²SCAN+rVV10 force constants by finite differences in the DFT code (4 atoms): 40 s on 8 vCPUs (AMD EPYC).", "single points of a molecule or a capped cluster in HSE06-D3(BJ), ωB97M-V, r²SCAN+rVV10, in a triple-zeta basis, in the DFT code, 5 runs (4 to 29 atoms): 5 to 35 s each on 8 vCPUs (AMD EPYC).", "CCSD(T) of a molecule or a capped cluster in a triple-zeta basis, with MP2 in a quadruple-zeta one, in the DFT code, 4 runs (25 to 29 atoms): 69 to 136 s each on 32 vCPUs (AMD EPYC).", "CCSD(T) of a molecule or a capped cluster in a triple-zeta basis, with MP2 in a quadruple-zeta one, in the DFT code (4 atoms): 3 s on 8 vCPUs (AMD EPYC)."]}